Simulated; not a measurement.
{"defect": "a dangling bond on In, backed by two As and one O", "place": "0.2 Å into the InAs from interface 1, the upper cation-terminated (001) face of InAs under HfO₂", "stack": "HfO₂ on In-terminated InAs(001)", "series": ["the dangling bonds of one stack, in a stack of HfO₂ on In-terminated InAs(001)"], "model": "The clean cell has 227 atoms and is 12.2 × 12.2 Å in the plane. It repeats 16 Å of InAs and 12 Å of amorphous HfO₂, with no vacuum. The cell is a periodic stack of 16 Å of InAs(001), at its own r²SCAN lattice in the plane, and 12 Å of amorphous HfO₂, of about 9.9 g/cm³. The channel's two faces have 35 In–O and 2 In–H bonds. The film has just enough oxygen to close every shell. The learned potentials NEP89 and PET-MAD melted the film and cooled it over about 160 ps, with restraints that kept the faces' chosen bonds, the layers and a small dipole, and kept it from crystallising. It was chosen from several such quenches for a clean gap and a weak field in the channel, in r²SCAN. r²SCAN made and undid 24 defects in it, to let it settle, and relaxed its atoms and its period. A real interface has many local structures, and this is only one model.", "method": "Plane-wave PAW DFT in our DFT code, with waves that fade out about a cutoff of 510 eV and end at 561, the one k-point (¼, ¼, ¼) and 0.01 eV of Gaussian smearing. The meta-GGA r²SCAN and the screened hybrid HSE06 each relaxed all the atoms, at a fixed lattice. The learned potential PET-MAD, which knows no charge, relaxed 10 starts near this site and proposed 3 forms. Rough neutral single points, and then the relaxed states' orbitals, suggested which charges could be stable with the Fermi level between about -1.6 and 2.5 eV on HSE06's scale below. No charge past ±4 was tried, nor past ±2 in a cell that differs from the clean one only by an O atom or an added H. r²SCAN relaxed the likeliest forms, and some that were built by rule, with the charge +1, 0 or −1. HSE06 relaxed the lowest of them and further starts, with the charge +1, 0 or −1. Each charge's lowest state was then solved again, in every functional, with a free spin and a search for lower electronic states. A charge counts only if it stays at the defect. Its periodic images are removed by this study's own solution of Komsa and Pasquarello's model, with a Gaussian charge and a fitted dipole between layers of calculated permittivity, lined up at the far atoms. As a check, HSE06 relaxed each state again in a cell of twice the area, without that search. A layer's band edges are calculated apart, in the same functional on a k-mesh, and lined up by the potential at its inner atoms. They are the bulk material's, and lack a thin layer's confinement, though a monolayer's are those of the lone sheet. A crystal's have r²SCAN's shift from spin–orbit coupling, which nothing else has, and a glass's lie in the tails of its bands. No energy has vibrations or temperature.", "known_errors": "Against 10 measured levels of dangling bonds at Si and SiC under SiO₂, HSE06 was 0.58 eV off on average (28% of the gap). That failed our check, as it did no better between like cases than predicting no change. On Si its +1/0 levels were on average 0.31 eV too low (28%), and its 0/−1 levels 0.13 eV too high (12%). On SiC those of a C adatom over a second-layer C, which may not be the measured centre, were 2.01 eV too high (62%). Against 46 measured levels of main-group defects in bulk crystals, placed in the middle of such stacks' channels, HSE06 gave a value for 43, and was 0.13 eV off on average (7% of the gap). That missed our marks, but beat predicting no change between like cases. Against 24 measured levels of transition metals placed likewise, HSE06 was 0.18 eV off on average (13% of the gap). That passed our check. Against 9 measured levels in insulators, which are less surely assigned, HSE06 gave a value for 7, and was 0.54 eV off on average (8% of the insulator's calculated gap), mostly too low. That missed our marks, but beat predicting no change between like cases. Against 36 measured valence offsets at insulators, HSE06 was 0.73 eV off on average (36% of their size), mostly too low. That missed our marks, but beat predicting no change between like cases. HSE06's isotropic hyperfine couplings were a median of 22% from 9 measured ones. That missed our marks, but beat predicting no change between like cases. A 4×4 k-mesh moved r²SCAN's formation energies of seven defects by up to 0.03 eV (about 1%) in a stack on Si that is 12 Å wide, and a Si vacancy's by 0.18 eV (about 5%) in one of 11 Å. The search for forms had one round unless the method says two, and it can miss a lower one, above all in a glass. After one round, a harder search put some charge over 0.1 eV lower in r²SCAN in 18 of 70 random defects, by 0.55 eV on average (19% of those formation energies) and up to 1.3. After two, a third round did so in 8 of 50 others, by 0.47 eV on average (23% of those formation energies) and up to 1.0. A state with fewer than two unpaired electrons had our DFT code's light search for lower electronic states, and its standard one lowered none of 180 such states. In 139 defects, VASP's r²SCAN levels on the same structures differed by 0.02 eV on average (0.8% of the first layer's HSE06 gap).", "notes": ["It was made by taking an H atom off, so its formation energy counts from the passivated site.", "At a level outside the gap of InAs, one of the two charges would in time give its carrier to those bands. It stays at the defect here, since this thin cell's gap is wider or its own atoms hold it."], "conventions": "Edges, levels and orbitals count from each functional's own valence edge of InAs, where that layer comes nearest to the defect. A formation energy has the Fermi level there, and exchanges atoms with H₂ molecules. Atoms keep their numbers in the clean stack. The near atoms' places count from the defect's centre, with z across the layers. Each is at its periodic image nearest that, so a bond may cross the cell's edge. An IAO charge is an atom's charge in our DFT code's intrinsic atomic orbitals. A distortion includes any shift of whole layers against each other, which so small a cell can exaggerate.", "the_site_in_the_clean_stack_in_HSE06": {"atoms": [{"atom": "H100", "bonds_angstrom": ["In 1.720"], "iao_charge": -0.17}, {"atom": "In88", "bonds_angstrom": ["H 1.720", "O 2.162", "As 2.629", "As 2.775"], "bond_angles_degrees": [95.1, 99.9, 104.3, 106.4, 117.5, 130.7], "iao_charge": 0.58}]}, "band_edges_eV": {"HSE06": {"InAs": {"valence": 0.0, "conduction": 0.25}, "amorphous HfO₂": {"valence": -2.46, "conduction": 3.09}}, "HISS": {"InAs": {"valence": 0.0, "conduction": 0.55}, "amorphous HfO₂": {"valence": -2.95, "conduction": 3.41}}, "TASK": {"InAs": {"valence": 0.0, "conduction": 0.57}, "amorphous HfO₂": {"valence": -2.02, "conduction": 3.3}}, "r²SCAN": {"InAs": {"valence": 0.0, "conduction": -0.02}, "amorphous HfO₂": {"valence": -1.94, "conduction": 2.51}}}, "lowest held charges as the Fermi level rises through the gap of InAs": {"HSE06": ["+1"], "HISS": ["+1"], "TASK": ["+1"], "r²SCAN": ["+1"]}, "charge_transition_levels": [{"charges": "+1/0", "eV": {"HSE06": 1.01, "HISS": 1.19, "TASK": 0.84, "r²SCAN": 0.73}, "against InAs": {"over the conduction edge": ["HSE06", "HISS", "TASK", "r²SCAN"]}, "in_HSE06": {"both_charges_can_be_the_lowest": false, "mass_weighted_distortion_angstrom_root_u": 15.6, "that without the shift of the whole InAs against the rest": 12.5, "note": "The two charges differ in their bonds, so the distortion and any relaxation energy include that rebonding, which may have a barrier.", "note_on_the_distortion": "Its largest move is In4's, about 14 Å from the defect, and may be a rearrangement of the stack's own. The atoms within 5 Å of the defect give 6.6 Å√u.", "from the edges of InAs, eV": {"over_valence": 1.01, "under_conduction": -0.76}, "from the edges of amorphous HfO₂, eV": {"over_valence": 3.47, "under_conduction": 2.09}, "at the fixed atoms of charge 0": {"vertical_level_eV": 0.44, "relaxation_energy_eV": 0.57}, "eV in a cell of twice the area": 1.0}}, {"charges": "+1/−1", "eV": {"HSE06": 1.0, "HISS": 1.21, "TASK": 0.94, "r²SCAN": 0.75}, "against InAs": {"over the conduction edge": ["HSE06", "HISS", "TASK", "r²SCAN"]}, "in_HSE06": {"both_charges_can_be_the_lowest": true, "mass_weighted_distortion_angstrom_root_u": 19.8, "that without the shift of the whole InAs against the rest": 16.0, "note": "The two charges differ in their bonds, so the distortion and any relaxation energy include that rebonding, which may have a barrier.", "note_on_the_distortion": "Its largest move is In4's, about 14 Å from the defect, and may be a rearrangement of the stack's own. The atoms within 5 Å of the defect give 12.2 Å√u.", "from the edges of InAs, eV": {"over_valence": 1.0, "under_conduction": -0.75}, "from the edges of amorphous HfO₂, eV": {"over_valence": 3.46, "under_conduction": 2.1}, "eV in a cell of twice the area": 1.01}}, {"charges": "0/−1", "eV": {"HSE06": 0.99, "HISS": 1.23, "TASK": 1.03, "r²SCAN": 0.77}, "against InAs": {"over the conduction edge": ["HSE06", "HISS", "TASK", "r²SCAN"]}, "in_HSE06": {"both_charges_can_be_the_lowest": false, "mass_weighted_distortion_angstrom_root_u": 6.5, "note": "The two charges differ in their bonds, so the distortion and any relaxation energy include that rebonding, which may have a barrier.", "from the edges of InAs, eV": {"over_valence": 0.99, "under_conduction": -0.74}, "from the edges of amorphous HfO₂, eV": {"over_valence": 3.45, "under_conduction": 2.1}, "at the fixed atoms of charge −1": {"vertical_level_eV": 0.44, "relaxation_energy_eV": 0.55}, "eV in a cell of twice the area": 1.02}}], "U = E(q+1) + E(q−1) − 2E(q), in eV, by q": {"0": {"HSE06": -0.02, "HISS": 0.03, "TASK": 0.2, "r²SCAN": 0.04}}, "charge_states": [{"charge": "+1", "formation_energy_eV": {"HSE06": -0.69, "HISS": -0.76, "r²SCAN": -0.43}, "in_HSE06": {"net_spin_moment_mu_B": 0, "atoms": [{"atom": "In88", "bonds_angstrom": {"O91": 2.113, "O95": 2.218, "As80": 2.59, "As79": 2.764}, "bond_angles_degrees": [81.0, 93.6, 104.1, 106.7, 111.9, 154.9], "iao_charge": 0.76, "iao_charge_in_the_clean_stack": 0.58}, {"atom": "In1", "bonds_angstrom": {"O105": 2.141, "O103": 2.172, "As14": 2.58, "As9": 2.666}, "bond_angles_degrees": [73.7, 92.6, 109.7, 109.8, 122.3, 139.5], "iao_charge": 0.74, "iao_charge_in_the_clean_stack": 0.76}, {"atom": "O193", "bonds_angstrom": {"Hf146": 2.001, "Hf115": 2.039}, "bond_angles_degrees": [109.3], "iao_charge": -0.79, "iao_charge_in_the_clean_stack": -0.81}, {"atom": "In4", "bonds_angstrom": {"H108": 1.736, "O104": 2.215, "As9": 2.594, "As12": 2.661}, "bond_angles_degrees": [89.2, 89.6, 91.1, 121.6, 128.9, 137.9], "iao_charge": 0.56, "iao_charge_in_the_clean_stack": 0.5}, {"atom": "O107", "bonds_angstrom": {"Hf185": 1.912, "In3": 2.052}, "bond_angles_degrees": [138.9], "iao_charge": -0.77, "iao_charge_in_the_clean_stack": -0.77}], "new_bonds_angstrom": {"In4–O104": 2.21, "In88–O95": 2.22}, "broken_bonds_angstrom": {"In1–O193": 2.89, "In4–O107": 3.16}, "largest_move_of_a_host_atom_angstrom": {"within 5 Å": 0.4, "beyond": 0.94}, "included_correction_for_periodic_images_eV": 0.05, "near_atoms_angstrom": {"In88": [0.3, -0.03, -0.25], "O95": [1.22, -0.9, 1.57], "O91": [1.72, 1.49, 0.16], "As79": [-1.67, 1.27, -1.69], "As80": [1.28, -1.86, -1.81], "O182": [0.63, 1.56, 2.72], "Hf154": [2.51, 0.86, 1.92], "O136": [-1.06, -2.8, 1.75], "Hf163": [0.74, -2.62, 2.59], "O198": [-1.94, 2.06, 2.63], "O122": [-2.48, -0.44, 2.96], "Hf215": [-0.84, 0.63, 3.86], "In81": [2.47, 3.33, -0.57], "In67": [2.87, -0.08, -3.16], "O224": [-0.45, -1.57, 3.97], "In83": [2.17, -3.91, -0.37], "Hf181": [-0.41, 3.39, 2.94], "Hf115": [-1.24, -4.48, 10.02], "Hf146": [2.05, -4.55, 9.92], "Hf185": [4.05, -1.94, 10.26], "O193": [0.45, -4.96, 11.05], "O107": [3.73, -0.78, 11.74], "In3": [2.38, 0.66, 12.31], "O105": [2.95, 5.97, 10.79], "H108": [5.67, -2.39, 11.45], "O103": [3.22, 3.99, 12.44], "In1": [2.28, 5.91, 12.83], "In4": [5.41, -3.14, 12.99], "O104": [-6.03, -5.05, 12.18], "As14": [0.98, 4.36, -13.99], "As12": [-4.91, -1.63, -14.09], "As9": [4.06, -4.87, -14.01]}}, "change of HSE06's formation energy in a cell of twice the area, eV": 0.02}, {"charge": "0", "formation_energy_eV": {"HSE06": 0.31, "HISS": 0.44, "r²SCAN": 0.3}, "in_HSE06": {"net_spin_moment_mu_B": 1, "atoms": [{"atom": "In88", "bonds_angstrom": {"O91": 2.222, "O95": 2.431, "As80": 2.691, "As79": 2.889}, "bond_angles_degrees": [76.1, 85.9, 98.6, 99.8, 102.5, 174.3], "iao_charge": 0.48, "iao_charge_in_the_clean_stack": 0.58}], "largest_move_of_a_host_atom_angstrom": {"within 5 Å": 0.21, "beyond": 0.04}, "hirshfeld_spins": {"In88": 0.38, "As79": 0.11, "As80": 0.08}, "hyperfine_couplings_MHz": [{"atom": "In88", "isotope": "In-115", "isotropic": 6469.7, "principal_values": [6397.9, 6409.7, 6601.6]}, {"atom": "As79", "isotope": "As-75", "isotropic": 576.8, "principal_values": [547.6, 551.4, 631.5]}, {"atom": "In70", "isotope": "In-115", "isotropic": 216.9, "principal_values": [203.0, 206.6, 241.1]}, {"atom": "As80", "isotope": "As-75", "isotropic": 178.2, "principal_values": [149.5, 152.1, 232.8]}], "localised_orbitals": [{"eV": 0.52, "spin": "up", "filling": 1.0, "share_on_the_near_atoms": 0.69, "largest_shares": {"In88": 0.31, "As79": 0.14, "As80": 0.08}}], "included_correction_for_periodic_images_eV": 0.0, "near_atoms_angstrom": {"In88": [0.0, 0.0, 0.0], "O91": [1.7, 1.42, 0.19], "O95": [1.41, -0.99, 1.72], "As80": [1.14, -1.77, -1.68], "As79": [-1.76, 1.37, -1.84], "O182": [0.67, 1.51, 2.74], "Hf154": [2.54, 0.76, 1.89], "O136": [-0.99, -2.83, 1.78], "O198": [-1.9, 2.02, 2.64], "Hf163": [0.8, -2.67, 2.64], "O122": [-2.46, -0.48, 2.99], "Hf215": [-0.8, 0.59, 3.86], "In81": [2.41, 3.26, -0.56], "In67": [2.75, -0.08, -3.09], "O224": [-0.42, -1.6, 4.0], "In83": [2.1, -3.86, -0.37], "Hf181": [-0.37, 3.34, 2.93]}}, "change of HSE06's formation energy in a cell of twice the area, eV": 0.01}, {"charge": "−1", "formation_energy_eV": {"HSE06": 1.3, "HISS": 1.66, "r²SCAN": 1.07}, "in_HSE06": {"net_spin_moment_mu_B": 0, "atoms": [{"atom": "In88", "bonds_angstrom": {"As80": 2.863, "As79": 2.978}, "bond_angles_degrees": [91.5], "iao_charge": 0.22, "iao_charge_in_the_clean_stack": 0.58}, {"atom": "O91", "bonds_angstrom": {"Hf154": 1.966, "In81": 2.068}, "bond_angles_degrees": [119.2], "iao_charge": -0.79, "iao_charge_in_the_clean_stack": -0.81}], "broken_bonds_angstrom": {"In88–O91": 2.52}, "largest_move_of_a_host_atom_angstrom": {"within 5 Å": 0.59, "beyond": 0.07}, "localised_orbitals": [{"eV": 0.5, "spin": "both", "filling": 1.0, "share_on_the_near_atoms": 0.68, "largest_shares": {"In88": 0.3, "As79": 0.14, "As80": 0.09}}], "included_correction_for_periodic_images_eV": 0.03, "near_atoms_angstrom": {"In88": [-0.38, 0.0, 0.28], "O91": [1.68, 1.45, 0.23], "As80": [1.01, -1.69, -1.57], "O95": [1.51, -1.05, 1.8], "As79": [-1.79, 1.4, -1.94], "Hf154": [2.52, 0.73, 1.86], "O182": [0.7, 1.51, 2.78], "O136": [-0.97, -2.84, 1.8], "O198": [-1.89, 2.01, 2.67], "Hf163": [0.83, -2.69, 2.67], "Hf215": [-0.79, 0.58, 3.87], "O122": [-2.5, -0.5, 3.09], "In67": [2.67, -0.11, -3.02], "In81": [2.37, 3.23, -0.55], "In83": [2.04, -3.82, -0.38], "O224": [-0.41, -1.62, 4.02], "Hf181": [-0.34, 3.32, 2.94]}}, "change of HSE06's formation energy in a cell of twice the area, eV": 0.04}], "agreement_of_the_functionals": {"formation_energies_of_one_sign": "3 of 3"}, "run_times": ["r²SCAN relaxation in our DFT code, 4 runs (226 to 227 atoms): 196 to 560 s each on 16 vCPUs (AMD EPYC, AMD EPYC 9755, Intel Xeon 6975P-C).", "search of the defect's forms with the learned potential PET-MAD (226 atoms): 249 s on 16 vCPUs (AMD EPYC).", "r²SCAN single point with a search for lower states in our DFT code (227 atoms): 218 s on 32 vCPUs (AMD EPYC).", "r²SCAN rough single points on the proposed forms in our DFT code (226 atoms): 225 s on 16 vCPUs (Intel Xeon 6975P-C).", "r²SCAN relaxation in our DFT code, 2 runs (226 atoms): 500 to 988 s each on 32 vCPUs (Intel Xeon).", "r²SCAN relaxation in our DFT code, 4 runs (226 to 227 atoms): 15 to 25 s each on one H100.", "r²SCAN single point with a search for lower states in our DFT code, 3 runs (226 atoms): 20 to 28 s each on one H100.", "HSE06 relaxation in our DFT code (227 atoms): 31 s on one H200.", "HSE06 single point with a search for lower states in our DFT code (227 atoms): 84 s on one H200.", "HSE06 relaxation in our DFT code, 6 runs (226 to 453 atoms): 34 to 174 s each on one H100.", "HSE06 single point with a search for lower states in our DFT code, 5 runs (226 atoms): 1,406 to 3,245 s each on 60 vCPUs (AMD EPYC, Intel Xeon).", "HISS single point with a search for lower states in our DFT code, 3 runs (226 atoms): 115 to 153 s each on one H100.", "HISS single point with a search for lower states in our DFT code (227 atoms): 124 s on one H200.", "TASK single point with a search for lower states in our DFT code, 3 runs (226 atoms): 22 to 39 s each on one H100.", "TASK single point with a search for lower states in our DFT code (227 atoms): 225 s on 32 vCPUs (AMD EPYC).", "HSE06 relaxation in our DFT code (454 atoms): 1,822 s on 60 vCPUs (AMD EPYC)."]}